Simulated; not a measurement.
{"formula": "Mg3IrCu2", "space_group": "P-3m1", "property": "plasma frequency and Fermi velocity", "method": {"name": "r²SCAN", "program": "The DFT code and BoltzTraP2 26.3.1", "known_error": "In our tests on 28 metals, its plasma frequencies missed the measured ones by 13% in the median and were mostly too high, most of all in the magnets Fe and FeSn, at 1.7 and 2.6 times the measured."}, "notes": ["BoltzTraP2 interpolated the bands from 846 irreducible k-points. The sums over the Fermi surface are at 300 K, without spin–orbit coupling. The plasma frequency is Drude's, unscreened. All electrons are taken to have one mean free path λ, which isn't calculated. Correlations that make electrons heavier are left out."], "values": {"plasma_frequency_eV": 5.47, "rms_fermi_velocity_1e5_m_per_s": 7.66, "resistivity_times_mean_free_path_1e-16_ohm_m2": 13.2, "lowest_plasma_frequency_eV": 5.02, "highest_plasma_frequency_eV": 5.69, "resistivity_times_mean_free_path_along_best_axis_1e-16_ohm_m2": 12.4, "resistivity_times_mean_free_path_along_worst_axis_1e-16_ohm_m2": 15.2}, "structure": {"cell": {"a": 4.386, "c": 10.772}, "sites": [["Mg", "2c", 0, 0, 0.2476], ["Mg", "2d", "1/3", "2/3", 0.082], ["Mg", "2d", "1/3", "2/3", 0.5834], ["Ir", "2d", "1/3", "2/3", 0.8319], ["Cu", "1a", 0, 0, 0], ["Cu", "1b", 0, 0, 0.5], ["Cu", "2d", "1/3", "2/3", 0.3263]], "relaxed_in": "r²SCAN", "starting_structure": "a calculated one from the Alexandria database"}, "ground_state": {"method": "r²SCAN", "program": "dft", "energy_above_hull_meV_per_atom": 58, "magnetic_order": "none"}, "notes_on_the_results": {"notes": ["The plasma frequency is 5.69 eV in the ab plane and 5.02 along c, with a root mean square of 5.47. On their own k-mesh, these sums have 0.29 states per eV and atom at the Fermi level.", "The resistivity times λ is 12.4 × 10⁻¹⁶ Ω m² in the ab plane and 15.2 along c, with a harmonic mean of 13.2."]}, "run_times": {"this_property": ["r²SCAN single point with band energies (12 atoms, 243 k-points, bands at 60 k-points): 21 s on 4 vCPUs (AMD EPYC).", "r²SCAN single point with band energies, 6 runs (12 atoms, 243 k-points): from 11 s (bands at 119 k-points) to 31 s (bands at 846 k-points) on 16 vCPUs, summing to 1.9 min.", "BoltzTraP2, band interpolation and Boltzmann transport, 4 runs (12 atoms, 6 bands): from 9 s (60 irreducible k-points) to 12 s (846 irreducible k-points) on 4 vCPUs (Intel Xeon), summing to 44 s.", "Together these used 34 vCPU-minutes."]}}